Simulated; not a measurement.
{"formula": "Ag2GeS3", "space_group": "Cmc2_1", "property": "an insulator's optical gap, which is its quasiparticle gap less the exciton's binding", "method": {"name": "G₀W₀ with the Wannier–Mott model, starting from the crystal as relaxed in r²SCAN", "program": "dft", "as_run": ["Optical gap by G₀W₀, with the Wannier–Mott model in place of the Bethe–Salpeter equation, in the DFT code, from r²SCAN's states on its structure from r²SCAN. Spin–orbit coupling, phonons and the ions' screening are left out."], "by_quantity": ["optical gap: G₀W₀ and the Wannier–Mott model, for the lowest exciton, which may be dark or indirect; estimated for the indirect exciton, with the direct one at 1.96 eV, and with the binding by the Wannier–Mott model"], "in_general": "The lowest singlet exciton's binding energy is taken off G₀W₀'s gap from r²SCAN. Spin–orbit coupling, phonons and the ions' screening are left out. The result missed 45 measured optical gaps above 3 eV by 0.4 eV on average, against HSE06's 0.8. It averaged 0.3 eV too low above 5 eV. Those tests extrapolated the basis, where this calculation takes the DFT code's correction for it, and their errors needn't hold where compact d or f levels form a band edge. The DFT code calculates the quasiparticle levels and solves the equation. Our own scripts extrapolate both in k-points, apply the DFT code's correction for the incomplete basis, subtract the binding from the gap, and use the Wannier–Mott formula for an exciton that is too wide.", "caveats": ["No parameter was fitted to measurement, but r²SCAN is G₀W₀'s usual start here because it came nearest to measured gaps in tests, which may have included this crystal."]}, "notes": ["Optical gap by G₀W₀, with the Wannier–Mott model in place of the Bethe–Salpeter equation, in the DFT code, from r²SCAN's states on its structure from r²SCAN. Spin–orbit coupling, phonons and the ions' screening are left out."], "caution": "Some of these results are doubtful; see the notes after them.", "values": {"optical_gap_by_G₀W₀_and_the_Wannier–Mott_model_in_eV": "1.86 (estimated for the indirect exciton, with the direct one at 1.96 eV, and with the binding by the Wannier–Mott model)", "energy_of_the_lowest_direct_exciton_by_G₀W₀_and_the_Wannier–Mott_model_in_eV": 1.96, "excess_of_the_least_direct_gap_over_the_band_gap_by_G₀W₀_before_the_exciton_in_eV": 0.11, "binding_energy_of_the_exciton_that_the_optical_gap_counts_in_eV": "0.03 (by the Wannier–Mott model)", "band_gap_by_G₀W₀_before_the_exciton_in_eV": 1.89, "is_found_to_have_a_dark_or_weak_lowest_exciton_with_no_bright_line_within_0.4_eV_(counted_as_no_if_its_brightness_isn't_calculated)": false}, "structure": {"cell": {"a": 11.814, "b": 7.04, "c": 6.451}, "sites": [["Ag", "8b", 0.1549, 0.1475, 0], ["Ge", "4a", 0, 0.3407, 0.4713], ["S", "4a", 0, 0.3592, 0.8348], ["S", "8b", 0.1565, 0.1956, 0.3889]], "relaxed_in": "r²SCAN", "starting_structure": "a calculated one from the Materials Project"}, "notes_on_the_results": {"notes": ["Band gap by G₀W₀: 1.89 eV, indirect, from the zone-boundary point k = (1, 0, 0) to Γ. The least direct gap is 1.99 eV, at Γ. Here k is in the reciprocal axes of the conventional cell.", "The bands' curvature at r²SCAN's least direct gap suggests an exciton with a radius of 30 Å, too wide for the equation's k-meshes, so the equation wasn't tried. The Wannier–Mott model stands in, with r²SCAN's masses and an electronic permittivity of 7.20 by perturbation theory. It gives a binding energy of 0.03 eV. The exciton's brightness isn't calculated.", "Optical gap: 1.86 eV, with a numerical error of about 0.25 eV. That error's share from the basis isn't measured for this crystal, but is taken as 40% of G₀W₀'s correction for it, and at least 0.25 eV. The optical gap is an estimate of the indirect exciton's energy. Only the direct exciton is calculated, which lies at 1.96 eV, and the indirect one is taken to be bound as strongly. Light makes an indirect exciton only with a phonon, so absorption begins weakly.", "The compact d levels of Ag converge very slowly with the basis in GW, so where they form a band edge, the gap rests on the DFT code's correction for that basis, and may be off by a few tenths of an eV."], "on_the_method": {"caveats": ["The bands' curvature at r²SCAN's least direct gap suggests an exciton with a radius of 30 Å, too wide for the equation's k-meshes, so the equation wasn't tried. The Wannier–Mott model stands in, with r²SCAN's masses and an electronic permittivity of 7.20 by perturbation theory. It gives a binding energy of 0.03 eV.", "The optical gap is an estimate of the indirect exciton's energy.", "The compact d levels of Ag converge very slowly with the basis in GW, so where they form a band edge, the gap rests on the DFT code's correction for that basis, and may be off by a few tenths of an eV."], "uncertainty_of_the_calculation": {"optical gap": "0.25 eV"}}}, "run_times": {"this_calculation": ["G₀W₀@r²SCAN quasiparticle energies with their ground state (12 atoms, 3×3×3 k-mesh, 679 bands, 100 eV screening cutoff): 26 s on 16 vCPUs (AMD EPYC).", "G₀W₀@r²SCAN quasiparticle energies with their ground state (12 atoms, 64 k-points, 679 bands, 100 eV screening cutoff): 67 s on 60 vCPUs (Intel Xeon).", "G₀W₀@r²SCAN quasiparticle energies without the basis correction, with their ground state (12 atoms, 64 k-points, 679 bands, 100 eV screening cutoff): 3.4 min on 16 vCPUs (Intel Xeon).", "G₀W₀@r²SCAN quasiparticle energies with the basis correction, with their ground state (12 atoms, 64 k-points, 415 bands, 100 eV screening cutoff): 2.3 min on 16 vCPUs (Intel Xeon).", "r²SCAN single point with band energies (12 atoms, 96 k-points, bands at 18 k-points): 20 s on 4 vCPUs (AMD EPYC).", "r²SCAN single point with band energies (12 atoms, 160 k-points, bands at 53 k-points): 15 s on 16 vCPUs (Intel Xeon).", "r²SCAN DFPT permittivity and Born charges with their ground state (12 atoms, 180 k-points, 10×10×10 k-mesh for the field's response in a reduced basis): 6.2 min on 16 vCPUs (Intel Xeon).", "Together these used 4.5 vCPU-hours."]}}